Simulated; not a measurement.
{"formula": "Hf4InSiC2", "space_group": "P-6m2", "property": "electric field gradients and quadrupole couplings", "method": {"name": "r²SCAN", "program": "dft", "known_error": "In our tests on 74 crystals, 83 quadrupole couplings of various elements lay typically 10% from the measured ones, and within 25% four times in five, though small ones can be far off."}, "notes": ["The gradients are for atoms at rest. Vzz is the tensor's principal value of largest size. A coupling is the size of eQVzz/h, for the isotope's tabulated quadrupole moment Q (Stone, IAEA, INDC(NDS)-0833, 2021). A site's number counts its element's sites in the structure's order.", "Spin–orbit coupling is left out, which can move the gradients at and beside Hf and In. In our tests it moved some heavy elements' by next to nothing, and Bi's in Bi₂Se₃ by over half."], "caution": "Some of these results are doubtful; see the notes after them.", "values": {"sites": {"Hf1": {"Vzz_1e21_V_per_m2": 2.93, "asymmetry": 0.0, "isotope": "177Hf", "quadrupole_coupling_size_MHz": 239, "highest_NQR_line_MHz": 51.2}, "Hf2": {"Vzz_1e21_V_per_m2": 11.5, "asymmetry": 0.0, "isotope": "177Hf", "quadrupole_coupling_size_MHz": 935, "highest_NQR_line_MHz": 200}, "In": {"Vzz_1e21_V_per_m2": -24.9, "asymmetry": 0.0, "Vzz_axis": "along c", "isotope": "115In", "quadrupole_coupling_size_MHz": 465, "highest_NQR_line_MHz": 77.5}, "Si": {"Vzz_1e21_V_per_m2": -8.31, "asymmetry": 0.0}, "C": {"Vzz_1e21_V_per_m2": 0.22, "asymmetry": 0.0}}}, "structure": {"cell": {"a": 3.295, "c": 14.054}, "sites": [["Hf", "2g", 0, 0, 0.3528], ["Hf", "2h", "1/3", "2/3", 0.1761], ["In", "1a", 0, 0, 0], ["Si", "1d", "1/3", "2/3", 0.5], ["C", "2i", "2/3", "1/3", 0.2625]], "relaxed_in": "r²SCAN", "starting_structure": "a calculated one from the Open Quantum Materials Database"}, "ground_state": {"method": "r²SCAN", "program": "dft", "energy_above_hull_meV_per_atom": 90, "magnetic_order": "none"}, "notes_on_the_results": {"notes": ["By Löwdin's projections, In's p orbital along the axis of Vzz holds 1.06 electrons, and the two across it 0.64 each on average. These counts move charge from anions to cations, so they compare only between sites with like neighbours, and to about 0.03 electron. In our tests such counts followed large changes of a gradient, but not always those of about 10%.", "At Hf1, Hf2, Si and C, a coarser mesh of k-points may change the gradient by up to a quarter, or by 0.04 × 10²¹ V/m² where it is small."]}, "run_times": {"this_property": ["r²SCAN single point with electric field gradients (8 atoms, 3,750 k-points): 18 s on 16 vCPUs (AMD EPYC).", "r²SCAN single point with electric field gradients (8 atoms, 1,805 k-points): 59 s on 4 vCPUs (Intel Xeon).", "r²SCAN single point (8 atoms, 900 k-points): 49 s on 4 vCPUs (Intel Xeon).", "Together these used 12 vCPU-minutes."]}}